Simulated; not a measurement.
{"formula": "Ba2YInTe5", "space_group": "Cmc2_1", "property": "relaxed structure and ground state", "method": {"name": "RPBE", "program": "dft", "in_general": "The crystal is relaxed with density functional theory in a plane-wave PAW code, using RPBE, a GGA functional, with spin. DFT starts from a learned potential's guess (PET-MAD or PET-OMat) where that lies near the starting structure, and from the starting structure too where the guess goes far. A few collinear magnetic orders are tried wherever a moment survives, and the relaxation keeps the starting symmetry unless such an order lowers it. All this is at 0 K, for perfectly ordered crystals, without zero-point energy, spin–orbit coupling, a Hubbard U or long-range dispersion forces.", "caveats": ["Spin–orbit coupling, which is left out, may narrow this gap. In our tests on 257 tellurides, pooled over methods from PBE and r²SCAN to hybrids and G₀W₀, it took 0.2 eV off the gap in the median, and up to 0.6."]}, "structure": {"cell": {"a": 4.63, "b": 21.047, "c": 14.555}, "sites": [["Ba", "4a", 0, 0.1216, 0], ["Ba", "4a", 0, 0.1285, 0.3646], ["Y", "4a", 0, 0.2092, 0.6603], ["In", "4a", 0, 0.4393, 0.2471], ["Te", "4a", 0, 0.0537, 0.6302], ["Te", "4a", 0, 0.2918, 0.018], ["Te", "4a", 0, 0.3084, 0.3117], ["Te", "4a", 0, 0.3528, 0.6792], ["Te", "4a", 0, 0.4986, 0.9158]], "relaxed_in": "RPBE", "starting_structure": "a measured one from the Crystallography Open Database", "before_relaxation": {"space_group": "Cmc2_1", "cell": {"a": 4.514, "b": 20.087, "c": 14.093}, "sites": [["Ba", "4a", 0, 0.119, 0], ["Ba", "4a", 0, 0.1306, 0.3666], ["Y", "4a", 0, 0.2092, 0.6642], ["In", "4a", 0, 0.4444, 0.2483], ["Te", "4a", 0, 0.0492, 0.6314], ["Te", "4a", 0, 0.292, 0.0205], ["Te", "4a", 0, 0.31, 0.3173], ["Te", "4a", 0, 0.3569, 0.6813], ["Te", "4a", 0, 0.4957, 0.9205]]}}, "values": {"volume_Å3_per_atom": 39.4, "density_g_per_cm3": 5.23, "formation_energy_eV_per_atom": -1.318, "band_gap_eV": 0.86, "least_direct_gap_eV": 0.86, "magnetic_order": "none"}, "measured": ["Measured at 153 K: a = 4.514 Å, b = 20.087 Å and c = 14.093 Å (Yin et al., Inorganic Chemistry, 2012; COD 4330894). The relaxed volume is 11.0% larger. In the measured cell, the relaxed fractional coordinates put every atom within 0.11 Å of its measured place."], "notes_on_the_results": {"notes": ["Relaxed Ba₂YInTe₅: space group Cmc2_1, 18 atoms in the primitive cell, 39.40 Å³ per atom, 5.23 g/cm³", "Neighbours: Ba1 has 8 Te at 3.53 to 4.15 Å. Ba2 has 8 Te at 3.58 to 4.17 Å. Y has 6 Te at 3.04 to 3.30 Å [YTe₆ octahedron, angles 85 to 96°]. In has 4 Te (1 at 2.78, 2 at 2.88 and 1 at 2.91 Å) [InTe₄, with angles of 99, 104, 107 and 120°]. Te1 has 2 In at 2.88 Å (107° apart), 1 Y at 3.30 Å and 2 Ba at 4.15 and 4.17 Å. Te2 has 2 Y at 3.11 Å (96° apart) and 3 Ba (1 at 3.59 and 2 at 3.63 Å). Te3 has 1 In at 2.91 Å, 2 Y at 3.22 Å and 3 Ba (1 at 3.86 and 2 at 3.88 Å). Te4 has 1 Y at 3.04 Å and 4 Ba (2 at 3.53 and 2 at 3.58 Å). Te5 has 1 In at 2.78 Å and 4 Ba (2 at 3.61 and 2 at 3.68 Å).", "Formation energy: −1.318 eV per atom, from bcc Ba (space group Im-3m), hcp Y (space group P6_3/mmc), tetragonal In (space group I4/mmm) and trigonal Te (space group P3_121).", "Magnetism: no moments survive from a start with parallel spins.", "Band gap (RPBE): 0.86 eV, direct, at Γ. Spin–orbit coupling, which is left out, may narrow this gap. In our tests on 257 tellurides, pooled over methods from PBE and r²SCAN to hybrids and G₀W₀, it took 0.2 eV off the gap in the median, and up to 0.6."]}, "run_times": {"this_calculation": ["RPBE single point, 2 runs (18 atoms): 44 s (80 k-points) and 54 s (20 k-points, spin-polarised) on 4 vCPUs (AMD EPYC).", "RPBE relaxation, 2 runs (18 atoms): 18 s (81 k-points, 2 steps) and 49 s (40 k-points, 9 steps) on 16 vCPUs.", "RPBE single point with band energies (18 atoms, 40 k-points, bands at 66 k-points): 40 s on 16 vCPUs (AMD EPYC).", "RPBE single point with band energies (18 atoms, 40 k-points, bands at 16 k-points): 40 s on 4 vCPUs (AMD EPYC).", "Together these used 38 vCPU-minutes."]}}